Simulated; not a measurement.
{"formula": "Zr6IrPd", "space_group": "I4/mmm", "property": "Mössbauer parameters", "of": {"nucleus": "193Ir"}, "method": {"name": "r²SCAN", "program": "dft", "known_error": "These runs use's own PAW data, which differ from the ground state's."}, "notes": ["Spin–orbit coupling is left out, which can move the gradients at and beside Ir. In our tests it moved some heavy elements' by next to nothing, and Bi's in Bi₂Se₃ by over half."], "structure": {"cell": {"a": 4.7, "c": 14.849}, "sites": [["Zr", "4e", 0, 0, 0.2495], ["Zr", "8g", 0, 0.5, 0.1102], ["Ir", "2a", 0, 0, 0], ["Pd", "2b", 0, 0, 0.5]], "relaxed_in": "r²SCAN", "starting_structure": "a calculated one from the Alexandria database"}, "values": {"sites": {"Ir": {"isomer_shift_mm_per_s": 2.1, "quadrupole_splitting_mm_per_s": -2.28, "Vzz_1e21_V_per_m2": -14.8, "asymmetry": 0, "Vzz_axis": "along c"}}}, "ground_state": {"method": "r²SCAN", "program": "dft", "energy_above_hull_meV_per_atom": 43, "magnetic_order": "none"}, "notes_on_the_results": {"notes": ["The parameters are for atoms at rest. Velocities are for the γ ray of 73 keV. The splitting has the sign of eQVzz, for the ground level's tabulated quadrupole moment Q of +751 mb (Stone, IAEA, INDC(NDS)-0833, 2021).", "By Löwdin's projections in the DFT code, Ir's d orbitals hold 8.04 electrons, and dxy + dx²−y² − (dxz + dyz)/2 − dz² is +0.06, with z along the axis of Vzz. These counts move charge from anions to cations, so they compare only between sites with like neighbours, and to about 0.03 electron. A positive imbalance makes Vzz more positive, but uneven p orbitals, which aren't counted, often outweigh it.", "The isomer shift is against Ir metal, from the density at the nucleus by a straight line that is fitted to the measured shifts of 7 sites. So few sites make the known error itself unsure, and five of them are complex ions, which we calculated in salts of our own choice."]}, "run_times": {"this_property": ["r²SCAN single point with electric field gradients (8 atoms, 2,700 k-points): 56 s on 4 vCPUs (Intel Xeon).", "r²SCAN single point with electric field gradients on a coarser k-mesh as a check (8 atoms, 1,125 k-points): 48 s on 4 vCPUs (Intel Xeon).", "r²SCAN single point (8 atoms, 576 k-points): 16 s on 4 vCPUs (AMD EPYC).", "Together these used 8.0 vCPU-minutes."]}}